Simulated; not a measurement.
{"formula": "C16H11ClOSe", "space_group": "P-1", "property": "band gap under pressure", "method": {"name": "r²SCAN+rVV10, from cells of slightly less and more volume with the shape and atoms relaxed, at 0 K", "program": "dft", "known_error": "In our tests of r²SCAN on nine mostly stiff crystals without moments, the gap's dE/d ln V was on average 1.0 eV from the measured one and its dE/dP 7 meV per GPa, though a soft crystal's error per GPa can be many times that."}, "notes": ["Its molecules, chains or layers are only weakly bound to one another, so the modulus, and any slope per GPa, is rough.", "The remaining notes are on the crystal's structure and ground state.", "In a crystal of molecules, the gap in r²SCAN+rVV10 was typically 35 to 45% narrower than by G₀W₀ in our tests."], "caution": "Some of these results are doubtful; see the notes after them.", "structure": {"cell": {"a": 7.537, "b": 9.158, "c": 9.809, "alpha": 84.48, "beta": 73.27, "gamma": 82.97}, "sites": [["C", "2i", 0.0485, 0.2839, 0.4293], ["C", "2i", 0.0742, 0.8991, 0.6704], ["C", "2i", 0.0946, 0.0135, 0.3072], ["C", "2i", 0.0949, 0.7638, 0.6115], ["C", "2i", 0.1781, 0.2931, 0.8847], ["C", "2i", 0.1903, 0.3418, 1.0094], ["C", "2i", 0.2179, 0.1973, 0.4077], ["C", "2i", 0.2183, 0.385, 0.758], ["C", "2i", 0.2386, 0.0637, 0.3462], ["C", "2i", 0.2438, 0.4836, 0.0135], ["C", "2i", 0.2618, 0.534, 0.1399], ["C", "2i", 0.2688, 0.523, 0.7606], ["C", "2i", 0.2848, 0.578, 0.8858], ["C", "2i", 0.3158, 0.6712, 0.1418], ["C", "2i", 0.3407, 0.7186, 0.8911], ["C", "2i", 0.355, 0.7647, 0.0164], ["H", "2i", 0.0301, 0.3884, 0.4773], ["H", "2i", 0.113, 0.9074, 0.2622], ["H", "2i", 0.1355, 0.1844, 0.8834], ["H", "2i", 0.1596, 0.2717, 0.1072], ["H", "2i", 0.1885, 0.9387, 0.6979], ["H", "2i", 0.2093, 0.3487, 0.6583], ["H", "2i", 0.2356, 0.462, 0.2363], ["H", "2i", 0.3314, 0.2347, 0.4377], ["H", "2i", 0.3338, 0.704, 0.2397], ["H", "2i", 0.3777, 0.79, 0.7945], ["H", "2i", 0.4013, 0.8721, 0.0178], ["O", "2i", 0.3098, 0.5241, 0.4658], ["Se", "2i", 0.3328, 0.64, 0.5786], ["Cl", "2i", 0.4498, 0.9536, 0.3199]], "relaxed_in": "r²SCAN+rVV10", "starting_structure": "a measured one from the Crystallography Open Database"}, "values": {"gap_slope_with_pressure_meV_per_GPa": -88.3, "gap_slope_with_log_volume_eV": 1.0, "least_direct_gap_slope_with_log_volume_eV": 0.58, "hydrostatic_bulk_modulus_GPa": 11.4}, "ground_state": {"method": "r²SCAN+rVV10", "program": "dft", "energy_above_hull_meV_per_atom": 254, "band_gap_eV": 3.02, "magnetic_order": "none"}, "notes_on_the_results": {"notes": ["With 2% less and more volume (steps of 0.02 in ln V), and the shape and atoms relaxed, the pressure changes by +0.25 and −0.20 GPa, which is a bulk modulus of 11.4 GPa. Each 1% of volume changes a by 0.37%, b by 0.51% and c by 0.13%, and the angles too.", "The r²SCAN+rVV10 gap changes by −21 meV when squeezed and by +19 meV when stretched, so dE/d ln V is 1.00 eV and dE/dP is −88.3 meV per GPa.", "The least direct gap changes by −12 meV when squeezed and by +11 meV when stretched, so its dE/d ln V is 0.58 eV and its dE/dP is −51.1 meV per GPa.", "A slope of under 1 eV in the volume is within the method's error, so even its sign is unsure.", "The remaining notes are on the crystal's structure and ground state.", "Its volume ends 6% smaller than in the measured structure from which it began. The calculation leaves out thermal and zero-point expansion."]}, "run_times": {"this_property": ["r²SCAN+rVV10 relaxation in a fixed cell, 11 runs (60 atoms, 60 k-points): from 30 s (5 steps) to 4.0 min (9 steps) on 16 vCPUs, summing to 23 min.", "r²SCAN+rVV10 single point with band energies, 3 runs (60 atoms, 18 k-points, bands at 65 k-points): 29 to 34 s each on 16 vCPUs (Intel Xeon), summing to 92 s.", "Together these used 6.4 vCPU-hours."]}}